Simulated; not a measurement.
{"formula": "CsN3", "space_group": "I4/mcm", "property": "elastic stiffness", "method": {"name": "r²SCAN, from the stresses under strains of about 1% with the atoms relaxed, at 0 K", "program": "dft", "known_error": "In our tests of r²SCAN on semiconductors and insulators without moments, the bulk modulus was typically 6% from the measured one (167 crystals), and the shear modulus 4%, mostly too high (57)."}, "notes": ["The constants are the independent ones, in Voigt's notation, with x along a and y in the plane of a and b.", "The first three moduli are a polycrystal's, as Hill's means of Reuss's and Voigt's bounds, and they give the sound speeds and the Debye temperature. The hydrostatic bulk modulus is a single crystal's, in the limit of zero pressure. The minimum conductivity is Cahill's estimate of what vibrations alone would carry in the same solid fully disordered, at high temperature, and isn't the crystal's.", "An elastically stable crystal can still have unstable vibrations.", "The remaining notes are on the crystal's structure and ground state.", "r²SCAN makes azides too stable beside N₂. So an azide can seem stable though the real one would release energy by giving off N₂.", "The gap in r²SCAN is typically 20 to 30% too narrow, by our tests."], "values": {"bulk_modulus_GPa": 17.8, "shear_modulus_GPa": 6.3, "young_modulus_GPa": 17.0, "poisson_ratio": 0.34, "elastically_stable": true, "elastic_constants_GPa": {"C11": 27.0, "C12": 14.4, "C13": 12.5, "C33": 27.7, "C44": 4.9, "C66": 8.5}, "density_g_per_cm3": 3.32, "hydrostatic_bulk_modulus_GPa": 17.8, "bulk_modulus_bounds_GPa": [17.8, 17.8], "shear_modulus_bounds_GPa": [6.2, 6.5], "universal_anisotropy_index": 0.23, "bulk_over_shear_modulus": 2.81, "young_moduli_along_x_y_z_GPa": [17.8, 17.8, 20.2], "linear_compressibilities_along_x_y_z_per_TPa": [18.2, 18.2, 19.7], "longitudinal_sound_speed_km_per_s": 2.81, "transverse_sound_speed_km_per_s": 1.38, "mean_sound_speed_km_per_s": 1.55, "debye_temperature_K": 165, "minimum_lattice_thermal_conductivity_W_per_m_K": 0.4}, "measured": ["The measured bulk modulus is 18 ± 4 GPa, at room temperature, by x-ray diffraction under pressure, on a powder (Hou et al., Physical Review B, 2011).", "A bulk modulus that is fitted to volumes under pressure depends on how fast the fit lets it rise with pressure, and can be off by several per cent. At room temperature it also tends to lie below its value at 0 K.", "Measured: bulk modulus 18 GPa.", "Measured: bulk modulus 18 GPa (powder, 295 K, synchrotron XRD in a diamond anvil cell).", "Measured: density 3.5 g/cm³ (approximate)."], "structure": {"cell": {"a": 6.573, "c": 8.089}, "sites": [["Cs", "4a", 0, 0, 0.25], ["N", "4d", 0, 0.5, 0], ["N", "8h", 0.1267, 0.6267, 0]], "relaxed_in": "r²SCAN", "starting_structure": "a measured one from the Crystallography Open Database"}, "ground_state": {"method": "r²SCAN", "program": "dft", "energy_above_hull_meV_per_atom": 0, "magnetic_order": "none"}, "run_times": {"this_property": ["r²SCAN relaxation in a fixed cell for the elastic constants, 2 runs (8 atoms, 5×5×5 k-mesh, 5 steps): 9 to 11 s each on 16 vCPUs (AMD EPYC).", "r²SCAN relaxation in a fixed cell for the elastic constants, 3 runs (8 atoms, 5×5×5 k-mesh): from 6 s (1 step) to 20 s (3 steps) on 4 vCPUs (AMD EPYC), summing to 36 s.", "Together these used 7.7 vCPU-minutes."]}}